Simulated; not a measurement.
{"formula": "W2Rh9Pt", "space_group": "P4/mmm", "property": "orbital make-up of the electronic states", "method": {"name": "r²SCAN, with Löwdin's projections of the states", "program": "our DFT code", "known_error": "In our tests on 61 crystals, our DFT code and VASP agreed within 0.05 eV on a centre and 1 point on a share nine times in ten, but another choice of orbitals often changes a share by 10 to 60% of itself, and typically moves a centre by 0.1 eV, or by 0.3 for an early metal's d and 0.7 for a metal's p."}, "notes": ["Our DFT code projects the states on free atoms' orbitals, made orthogonal by Löwdin's method, and our own script averages over energy, so counts and shares are approximate.", "A shell's centre is the mean energy of the middle 80% of its filled states, over all its element's atoms, and its marks are the means around their 10% and 90% points. Its count includes its share of the bonds, so a formally empty shell has one too.", "Energies are from the Fermi level, and states are counted down to −12 eV, or −17 for W 5d. A shell may have gaps between its marks, so its centre is a mean and needn't be a level. Weight in a distant band can pull a mark far out, and the centre too.", "Densities of states are of both spins, and are converged to about 5%, except beside narrow peaks and in dips. Those at the Fermi level are averaged over about 0.1 eV, so beside a steep edge they take in its tail.", "The rest of the states lies in shells that aren't named, such as most elements' outer s, or in no orbital, as between the atoms. Most metals' empty p shells aren't projected on, so their neighbours' counts and shares take in part of that weight.", "These states are calculated without spin–orbit coupling, which would split Pt 5d and W 5d."], "structure": {"cell": {"a": 3.84, "c": 11.492}, "sites": [["W", "2g", 0, 0, 0.3286], ["Rh", "1c", 0.5, 0.5, 0], ["Rh", "2e", 0, 0.5, 0.5], ["Rh", "2h", 0.5, 0.5, 0.3359], ["Rh", "4i", 0, 0.5, 0.1738], ["Pt", "1a", 0, 0, 0]], "relaxed_in": "r²SCAN", "starting_structure": "a calculated one from the Alexandria database"}, "values": {"filled_shells": {"W 5d": {"electrons_per_atom": 4.7, "centre_eV": -3.62, "lower_mark_eV": -5.9, "upper_mark_eV": -1.0}, "Rh 4d": {"electrons_per_atom": 8.2, "centre_eV": -3.19, "lower_mark_eV": -5.6, "upper_mark_eV": -0.9}, "Pt 5d": {"electrons_per_atom": 8.9, "centre_eV": -3.33, "lower_mark_eV": -5.6, "upper_mark_eV": -0.6}}, "states_at_the_fermi_level_per_eV_per_atom": 0.79, "mean_states_per_eV_per_atom_in_ranges_from_the_fermi_level": {"−1.5 to 0 eV": 1.07, "−0.3 to 0 eV": 0.84, "0 to 0.3 eV": 0.78, "0 to 1.5 eV": 0.86}, "shares_at_the_fermi_level_percent": {"Rh 4d": 73, "Pt 5d": 10, "W 5d": 9, "the rest": 8}, "states_at_the_fermi_level_per_eV_per_atom_of_its_element": {"W 5d": 0.44, "Rh 4d": 0.77, "Pt 5d": 0.95}}, "ground_state": {"method": "r²SCAN", "program": "our DFT code", "energy_above_hull_meV_per_atom": 17, "magnetic_order": "none"}, "notes_on_the_results": {"notes": ["Within 1.5 eV of the Fermi level the density of states, per eV and atom and averaged over about 0.1 eV, is highest (1.33) at −1.45 eV. Within 1.5 eV of the Fermi level it is lowest (0.61) at +0.75 eV."]}, "run_times": {"this_property": ["Our DFT code, r²SCAN single point with density of states (12 atoms, 243 k-points, 1,734-point k-mesh for the density of states): 33 s on 16 vCPUs (AMD EPYC)."]}}